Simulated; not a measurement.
{"formula": "Eu2ZnP2", "space_group": "Cmc2_1", "property": "Bader charges", "method": {"name": "r²SCAN, with Bader's analysis of the density", "program": "our DFT code", "known_error": "In our tests on over 100 crystals, our DFT code's and VASP's mean charges of an element differed by 0.01 e in the median, and by about 0.3 e at most, in perchlorates, where our DFT code's match a calculation with all the electrons."}, "notes": ["Sites are numbered by element in the order of the structure's list, and are given only where an element's atoms differ by 0.05 e or more.", "A Bader charge is not an oxidation state: in a salt it's usually smaller, and in an alloy it also counts how the atoms share the space.", "Our own script averages the atoms' charges, and gives any maximum of the density on a bond between two like atoms of a non-metal or metalloid to those atoms.", "Electrons between the atoms, as in an electride, count as an atom's unless the density has a maximum there.", "The remaining notes are on the crystal's structure and ground state.", "r²SCAN can make the volume of a compound of divalent Eu 5% too small.", "r²SCAN can choose the wrong magnetic order in a metal."], "caution": "The crystal's structure or ground state is in some doubt; see the notes after the results.", "structure": {"cell": {"a": 4.129, "b": 15.745, "c": 7.221}, "sites": [["Eu", "4a", 0, 0.0354, 0], ["Eu", "4a", 0, 0.2055, 0.3317], ["Zn", "4a", 0, 0.4042, 0.1459], ["P", "4a", 0, 0.1674, 0.7274], ["P", "4a", 0, 0.4384, 0.7977]], "relaxed_in": "r²SCAN", "starting_structure": "a measured one from the Crystallography Open Database"}, "values": {"mean_charges_e": {"Eu": 1.35, "Zn": 0.41, "P": -1.55}, "charges_of_unlike_sites_e": {"P1": -1.52, "P2": -1.58}, "mean_basin_volumes_Å3": {"Eu": 20.9, "Zn": 15.1, "P": 30.3}}, "ground_state": {"method": "r²SCAN", "program": "our DFT code", "energy_above_hull_meV_per_atom": 0, "magnetic_order": "ferromagnetic"}, "notes_on_the_results": {"notes": ["The remaining notes are on the crystal's structure and ground state.", "r²SCAN puts europium's filled 4f states too high, which often closes a gap, and then makes its magnetic order unreliable. In that functional the crystal's electrons nearly fill whole bands, so the real one may well be a semiconductor."]}, "run_times": {"this_property": ["Our DFT code, r²SCAN single point with Bader charges (10 atoms, 384 k-points, spin-polarised): 74 s on 16 vCPUs (AMD EPYC)."]}}